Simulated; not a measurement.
{"formula": "Cs2NaCmBr6", "space_group": "Fm-3m", "property": "electric field gradients and quadrupole couplings", "method": {"name": "r²SCAN+rVV10", "program": "dft", "known_error": "In our tests on 74 crystals, none a known magnet or with a U, 83 quadrupole couplings lay typically 10% from the measured ones, but small ones can be far off, and in four salts with nearly degenerate d orbitals Fe's Mössbauer splittings were mostly 1.6 to 3 times too large."}, "notes": ["The gradients are for atoms at rest. Vzz is the tensor's principal value of largest size. A coupling is the size of eQVzz/h, for the isotope's tabulated quadrupole moment Q (Stone, IAEA, INDC(NDS)-0833, 2021).", "Spin–orbit coupling is left out, which can move the gradients at and beside Cm. In our tests it moved some heavy elements' by next to nothing, and Bi's in Bi₂Se₃ by over half.", "The gradients are those of the magnetic state, whose order, uneven filling of the orbitals or slight distortion can give a site a gradient or an asymmetry that the structure's symmetry forbids. Where it makes a site's atoms differ, the largest is given. An NQR line leaves out the hyperfine field of that order, which would split it.", "The remaining notes are on the crystal's structure and ground state.", "Nearly all the compounds of Cm from which the hull is built are copies of like elements' compounds, so a missing competing phase is likelier than usual.", "The gap of a halide in r²SCAN+rVV10 is typically 25 to 35% too narrow, by our tests.", "With spin–orbit coupling a gap in r²SCAN+rVV10 is usually too narrow, so it needn't be nearer the real one than the gap without.", "r²SCAN+rVV10 can choose the wrong magnetic order, or give one to a crystal that really has none."], "caution": "The crystal's structure or ground state is in some doubt; see the notes after the results.", "structure": {"cell": {"a": 11.319}, "sites": [["Cs", "8c", 0.25, 0.25, 0.25], ["Na", "4a", 0, 0, 0], ["Cm", "4b", 0.5, 0.5, 0.5], ["Br", "24e", 0.2504, 0, 0]], "relaxed_in": "r²SCAN+rVV10", "starting_structure": "a guess, made by putting other elements into another crystal's structure, with its cell estimated from like compounds, by learned potentials and a fit to DFT's volumes"}, "values": {"sites": {"Cs": {"Vzz_1e21_V_per_m2": 0.0}, "Na": {"Vzz_1e21_V_per_m2": 0.0}, "Cm": {"Vzz_1e21_V_per_m2": 0.0}, "Br": {"Vzz_1e21_V_per_m2": 6.66, "asymmetry": 0.0, "Vzz_axis": "along ⟨100⟩ (along its bonds to Cm and Na)", "isotope": "79Br", "quadrupole_coupling_size_MHz": 49.7, "highest_NQR_line_MHz": 24.8}}}, "ground_state": {"method": "r²SCAN+rVV10", "program": "dft", "energy_above_hull_meV_per_atom": 0, "magnetic_order": "ferromagnetic", "kind_of_order_is_decided_in_this_method": false}, "notes_on_the_results": {"notes": ["Among the atoms of Br, Vzz lies along 3 different directions.", "By Löwdin's projections, Br's p orbital along the axis of Vzz holds 1.78 electrons, and the two across it 1.84 each on average. These counts move charge from anions to cations, so they compare only between sites with like neighbours, and to about 0.03 electron. In our tests an imbalance of under 0.2 electron followed the gradient poorly.", "The remaining notes are on the crystal's structure and ground state.", "The magnetic order is undecided, since the lowest states are too close to rank with confidence. The spins lie 8.0 Å or more apart and hardly couple, so they would be paramagnetic at all but the lowest temperatures.", "The gap depends on the order: in r²SCAN+rVV10 and on the same k-points, another state, with opposed spins and no net moment, has a gap that is 0.08 eV wider."]}, "run_times": {"this_property": ["r²SCAN+rVV10 single point with electric field gradients (10 atoms, 128 k-points, spin-polarised): 81 s on 4 vCPUs (Intel Xeon).", "r²SCAN+rVV10 single point (10 atoms, 128 k-points, spin-polarised): 67 s on 4 vCPUs (Intel Xeon).", "Together these used 9.9 vCPU-minutes."]}}